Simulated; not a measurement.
{"formula": "CuPN2", "space_group": "I-42d", "property": "large polarons", "method": {"name": "r²SCAN, by Fröhlich's model and Feynman's solution of it, from the band masses, the Born charges and the vibrations at Γ", "program": "dft", "known_error": "In our tests on six simple semiconductors and halides, the electrons' coupling lay within 20% of the value that follows from measurements in five (listed by Devreese, arXiv:cond-mat/0004497) and was half of it in CuCl (whose measured phonon we took from memory), and holes, edges of d or f bands and compounds of Pb, Bi or Po weren't tested."}, "notes": ["Masses are in electron masses, at the polar phonons' energy from each band edge, and α is the Fröhlich coupling. The model leaves out short-range forces, which can trap a carrier whatever its α.", "Here k is in the reciprocal vectors of the cell that is given.", "The remaining notes are on the crystal's structure and ground state.", "The gap in r²SCAN is typically 20 to 30% too narrow, by our tests."], "values": {"electron_frohlich_coupling": 0.521, "electron_polaron_binding_meV": 53, "electron_polaron_mass_m_e": 0.46, "hole_frohlich_coupling": 1.39, "hole_polaron_binding_meV": 142, "hole_polaron_mass_m_e": null, "mean_longitudinal_polar_phonon_meV": 101}, "structure": {"cell": {"a": 4.461, "c": 7.692}, "sites": [["Cu", "4a", 0, 0, 0], ["P", "4b", 0, 0, 0.5], ["N", "8d", 0.3341, 0.25, 0.125]], "relaxed_in": "r²SCAN", "starting_structure": "a calculated one from the Materials Project"}, "ground_state": {"method": "r²SCAN", "program": "dft", "energy_above_hull_meV_per_atom": 16, "magnetic_order": "none"}, "notes_on_the_results": {"notes": ["ε∞ is 6.07 and ε₀ is 10.3, and 1/ε∞ − 1/ε₀, as a mean over directions, is 0.0676. The longitudinal polar modes that screen most lie between 68 and 137 meV.", "Electrons, at Γ: the conductivity mass is 0.42, and α uses ⟨√m⟩² = 0.42. Summed over the polar modes, α is 0.52, and with a mean phonon of 101 meV the length √(ħ/2mω) is 9.5 Å. The polaron is bound by 52.8 meV, and its mass is 0.46.", "Holes, at a point near k = (0.67, 0, 0): the conductivity mass is 4.7, and α uses ⟨√m⟩² = 3.0. Summed over the polar modes, α is 1.39, and with a mean phonon of 101 meV the length √(ħ/2mω) is 3.6 Å. The polaron is bound by 142 meV, and its mass is 6.2. By direction and band, the masses run from about 1.9 to 6.1 or more, so one mass stands for them only roughly. So heavy a carrier, with so short a length, may really be a small polaron, which this model doesn't describe. Many carriers would lie further from the edge than the band was followed, so the conductivity mass and the polaron's mass are rough. Another valley at a point near k = (0.44, 0.44, 0), 0.07 eV further from the gap, is left out. By another interpolation of the bands, summed over the whole zone with any other valleys, the conductivity mass is about 5.7 instead, so the polaron's mass counts as no value.", "Each band within 0.12 eV of an edge is calculated out to 0.4 Å⁻¹ from it, and interpolated smoothly between the calculated directions. The conductivity mass is from the carriers' mean squared speed in those bands, by Boltzmann's weights. Their kT is set to two fifths of the phonons' energy, so that a parabolic band's current would be carried at that energy.", "For the coupling and the range of masses, a band is taken as a parabola in each direction, which understates α and the polaron's mass where it flattens further out. Where it doesn't reach the phonons' energy, the parabola is fitted where it comes nearest to that, and is rough. In the coupling, a split-off band counts by its Boltzmann factor at 300 K, or is left out if it's over 0.04 eV away and flat in some direction. A polaron's mass is the conductivity mass times the factor that Feynman's whole solution gives for the ellipsoid that best fits its band."]}, "run_times": {"this_property": ["r²SCAN DFPT Γ-point phonons, permittivity and Born charges with their ground state (8 atoms, 200 k-points, 640-point k-mesh for the field's response in a reduced basis): 3.5 min on 16 vCPUs (Intel Xeon).", "r²SCAN single point with band energies, 6 runs (8 atoms, 5×5×5 k-mesh): from 3 s to 15 s (both of those: bands at 7 k-points) on 4 vCPUs (Intel Xeon), summing to 46 s.", "Together these used 59 vCPU-minutes."]}}